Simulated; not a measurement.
{"formula": "Y2AlGe", "space_group": "Amm2", "property": "electric field gradients and quadrupole couplings", "method": {"name": "r²SCAN", "program": "dft", "known_error": "In our tests on 74 crystals, none a known magnet or with a U, 83 quadrupole couplings lay typically 10% from the measured ones, but small ones can be far off, and in four salts with nearly degenerate d orbitals Fe's Mössbauer splittings were mostly 1.6 to 3 times too large."}, "notes": ["The gradients are for atoms at rest. Vzz is the tensor's principal value of largest size. A coupling is the size of eQVzz/h, for the isotope's tabulated quadrupole moment Q (Stone, IAEA, INDC(NDS)-0833, 2021). A site's number counts its element's sites in the structure's order.", "The gradients are those of the magnetic state, whose order, uneven filling of the orbitals or slight distortion can give a site a gradient or an asymmetry that the structure's symmetry forbids. Where it makes a site's atoms differ, the largest is given. An NQR line leaves out the hyperfine field of that order, which would split it."], "caution": "Some of these results are doubtful; see the notes after them.", "values": {"sites": {"Y1": {"Vzz_1e21_V_per_m2": -2.81, "asymmetry": 0.21}, "Y2": {"Vzz_1e21_V_per_m2": -3.74, "asymmetry": 0.03}, "Al": {"Vzz_1e21_V_per_m2": 1.56, "asymmetry": 0.62, "Vzz_axis": "along a", "isotope": "27Al", "quadrupole_coupling_size_MHz": 5.54, "highest_NQR_line_MHz": 1.56}, "Ge": {"Vzz_1e21_V_per_m2": -3.27, "asymmetry": 0.19, "isotope": "73Ge", "quadrupole_coupling_size_MHz": 15.5, "highest_NQR_line_MHz": 2.58}}}, "structure": {"cell": {"a": 4.011, "b": 4.344, "c": 10.932}, "sites": [["Y", "2a", 0, 0, 0], ["Y", "2b", 0.5, 0, 0.2834], ["Al", "2a", 0, 0, 0.7142], ["Ge", "2b", 0.5, 0, 0.5652]], "relaxed_in": "r²SCAN", "starting_structure": "a calculated one, made by putting other elements into a structure from the Materials Project or the Crystallography Open Database and relaxing it with the learned potential PET-OMat"}, "ground_state": {"method": "r²SCAN", "program": "dft", "energy_above_hull_meV_per_atom": 19, "magnetic_order": "antiferromagnetic"}, "notes_on_the_results": {"notes": ["By Löwdin's projections, Al's p orbital along the axis of Vzz holds 0.68 electrons, and the two across it 0.88 each on average. These counts move charge from anions to cations, so they compare only between sites with like neighbours, and to about 0.03 electron. In our tests such counts followed large changes of a gradient, but not always those of about 10%.", "At Y1, Y2 and Ge, a coarser mesh of k-points may change the gradient by up to a quarter, or by 0.04 × 10²¹ V/m² where it is small.", "The remaining notes are on the crystal's structure and ground state.", "Only some starts reach its moments, and DFT often gives such a metal moments that the real one lacks, so this one's may not be real."]}, "run_times": {"this_property": ["r²SCAN single point with electric field gradients, 2 runs (8 atoms, spin-polarised): 39 s (968 k-points) and 49 s (2,100 k-points) on 16 vCPUs (AMD EPYC).", "r²SCAN single point (8 atoms, 1,080 k-points, spin-polarised): 50 s on 16 vCPUs (AMD EPYC).", "Together these used 37 vCPU-minutes."]}}